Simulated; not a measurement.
{"formula": "ZrCo2P2", "space_group": "I4/mmm", "property": "magnetic moments under pressure", "method": {"name": "r²SCAN, from cells of slightly less and more volume with the shape and atoms relaxed, at 0 K", "program": "dft", "known_error": "In our tests of r²SCAN on three strongly magnetic metals, the net moment's fall with pressure was within 12% of the measured one in two of them, but three times too small in YFe₂, and in 29 crystals whose d ln m/d ln V was 1 or more, another meta-GGA found no magnetic order in half, and typically differed by a factor of two in the rest."}, "notes": ["The remaining notes are on the crystal's structure and ground state.", "r²SCAN puts the magnetic metals Cr, Fe and Co too low in energy beside many of their compounds, so one that has been made can seem unstable, most of all where that element is among its competing phases.", "r²SCAN can give a metal moments that are too large, or that the real one lacks, and can choose the wrong order."], "structure": {"cell": {"a": 3.691, "c": 9.286}, "sites": [["Zr", "2a", 0, 0, 0], ["Co", "4d", 0, 0.5, 0.25], ["P", "4e", 0, 0, 0.3778]], "relaxed_in": "r²SCAN", "starting_structure": "a calculated one from the Alexandria database"}, "values": {"log_moment_slope_with_log_volume": 1.53, "hydrostatic_bulk_modulus_GPa": 205}, "ground_state": {"method": "r²SCAN", "program": "dft", "energy_above_hull_meV_per_atom": 38, "magnetic_order": "antiferromagnetic"}, "notes_on_the_results": {"notes": ["With 2% less and more volume (steps of 0.02 in ln V), and the shape and atoms relaxed, in the same magnetic order, the pressure changes by +4.29 and −3.89 GPa, which is a bulk modulus of 205 GPa. Each 1% of volume changes a by 0.35% and c by 0.29%.", "The integral of the spin density's size, which is 0.38 μB per atom, changes by −3.04% when squeezed and by +3.09% when stretched, so d ln m/d ln V is 1.53."]}, "run_times": {"this_property": ["r²SCAN relaxation in a fixed cell, 5 runs (10 atoms, 726 k-points, spin-polarised): from 14 s (1 step) to 44 s (3 steps) on 16 vCPUs (Intel Xeon), summing to 2.3 min."]}}